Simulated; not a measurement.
{"material": "amorphous Ti₀.₈Ta₀.₂O₂.₁ on InSb", "family": "amorphous insulators on silicon, germanium and other cubic channels", "design": {"channel": "InSb", "host": "Ti", "guest": "Ta", "share": 0.2, "nitrogen": 0}, "what": "one periodic stack of amorphous Ti₀.₈Ta₀.₂O₂.₁ and InSb(001), with two interfaces", "formula": "In48Ta12Ti48O138Sb40", "method": "A stack is periodic, with two abrupt interfaces on InSb(001), and has no native oxide, interlayer, hydrogen or fixed charge. Both of the channel's faces end in In. The insulator has just enough extra anions to take the electrons of the faces' cut bonds. The insulator was melted and quenched between the faces by the learned potential PET-MAD, with every mass set to 25 u, under restraints that keep the channel whole, its back bonds free of anions, the anions apart and the film unpolarised. Then r²SCAN relaxed it for up to about eight steps at one k-point, with the channel's inner planes held, and lined up the two sides by the potentials at their atoms. The insulator's edges are medians over 6 cells of the glass alone, which PET-MAD quenched and r²SCAN relaxed. They are from PBE0 with 1/ε∞ of exact exchange, in one snapshot of PET-MAD's zero-point and 300 K vibrations. The channel's edges are HSE06's at r²SCAN's lattice, with the valence edge raised as spin–orbit coupling raises r²SCAN's. The code is our DFT code, but for the channel's lattice and spin–orbit shift and the glass's ε∞, which are VASP's.", "check_against_measurements": {"summary": "This method failed its check, against internal photoemission from one group on 12 channels and photoemission from seven groups on silicon. Between channels, a change in the insulator's conduction edge over the channel's valence edge was 0.68 eV off (root mean square), where 0.5 was allowed and predicting no change gives 0.70. A change of insulator was 0.69 eV off for electrons, against 0.64, and 0.87 for holes, against 0.92. Without silica, both were about twice as far off as predicting no change. Against internal photoemission, the conduction edges of insulators other than silica lay 0.5 eV too low on silicon, on average, and 0.5 eV too high on germanium. Barriers for holes were 0.7 eV too high on average, and Al₂O₃'s and HfO₂'s on silicon 0.9 to 2.3 eV too high. Nine of the alloy channels weren't compared, SiGe among them. The channel's gap, which the barrier for electrons subtracts, is unchecked, as are the density, the permittivity and the bonds.", "properties": {}}, "caveats": ["The potential feels no long-range field, and it sets where the ions near the interface end up, and so the interface's dipole. Melting eight pairs again in r²SCAN moved their mean barriers by up to 0.7 eV, and the standard errors leave that out.", "A stack has a gap if r²SCAN gives it over 0.3 eV at its one k-point. The others are averaged in, and the mean is unsound if they are the majority.", "By our own rule, a cell is partly crystallised if its cations' strongest Bragg peak is over half a perfect crystal's. Glassy ones have 0.15 to 0.4 of it, and some lie between.", "The hybrid's gaps of these glasses can miss those of real films by about 2 eV either way. Silica's is 9.9 eV against a measured 8.9 (Afanas'ev and Stesmans, 2000)."], "caution": "Some of these results are doubtful; see the notes after them.", "this_stack": {"electron_barrier_ev": 2.01, "hole_barrier_ev": 2.838, "r2scan_gap_at_one_k_point_ev": 1.089}, "mean_of_all_stacks": {"electron_barrier_ev": 1.796, "hole_barrier_ev": 3.053, "percent_with_a_gap": 100.0}, "partly_crystallised": false, "strongest_bragg_peak_of_the_cations": 0.218, "mean_atom_of_the_channel_faces": {"bonds_to_insulator_anions": 2.375, "bonds_to_insulator_cations": 0.375, "bonds_along_the_face": 0.0, "share_with_under_four_bonds": 0.0}, "largest_force_left_ev_angstrom": 0.076, "quench_ps": 14.1, "structure_from_learned_potential": {"lattice_angstrom": [[13.113, 0.0, 0.0], [0.0, 13.113, 0.0], [0.0, 0.0, 34.911]], "sites_fractional": [["In", 0.9589, 0.0083, 0.4795], ["In", 0.2707, 0.2325, 0.4727], ["In", 0.0084, 0.4965, 0.4709], ["In", 0.2615, 0.7809, 0.4758], ["In", 0.4919, 0.9788, 0.4673], ["In", 0.7048, 0.2456, 0.4659], ["In", 0.5029, 0.5317, 0.4732], ["In", 0.716, 0.7321, 0.4637], ["Sb", 0.1323, 0.3626, 0.4268], ["Sb", 0.3871, 0.1223, 0.4185], ["Sb", 0.1084, 0.8841, 0.4302], ["Sb", 0.3624, 0.6333, 0.4243], ["Sb", 0.6064, 0.3898, 0.4214], ["Sb", 0.8585, 0.1325, 0.4243], ["Sb", 0.6186, 0.8693, 0.4155], ["Sb", 0.8752, 0.6206, 0.425], ["In", 0.9993, 0.2494, 0.3774], ["In", 0.2443, 0.9966, 0.3785], ["In", 0.0011, 0.7511, 0.3784], ["In", 0.2475, 0.4963, 0.3776], ["In", 0.5019, 0.2536, 0.3735], ["In", 0.7505, 0.0004, 0.375], ["In", 0.4907, 0.7401, 0.3738], ["In", 0.7508, 0.4993, 0.3764], ["Sb", 0.125, 0.125, 0.3287], ["Sb", 0.375, 0.375, 0.3287], ["Sb", 0.125, 0.625, 0.3287], ["Sb", 0.375, 0.875, 0.3287], ["Sb", 0.625, 0.125, 0.3287], ["Sb", 0.875, 0.375, 0.3287], ["Sb", 0.625, 0.625, 0.3287], ["Sb", 0.875, 0.875, 0.3287], ["In", 0.0, 0.0, 0.2817], ["In", 0.25, 0.25, 0.2817], ["In", 0.0, 0.5, 0.2817], ["In", 0.25, 0.75, 0.2817], ["In", 0.5, 0.0, 0.2817], ["In", 0.75, 0.25, 0.2817], ["In", 0.5, 0.5, 0.2817], ["In", 0.75, 0.75, 0.2817], ["Sb", 0.125, 0.375, 0.2348], ["Sb", 0.375, 0.125, 0.2348], ["Sb", 0.125, 0.875, 0.2348], ["Sb", 0.375, 0.625, 0.2348], ["Sb", 0.625, 0.375, 0.2348], ["Sb", 0.875, 0.125, 0.2348], ["Sb", 0.625, 0.875, 0.2348], ["Sb", 0.875, 0.625, 0.2348], ["In", 0.0, 0.25, 0.1878], ["In", 0.25, 0.0, 0.1878], ["In", 0.0, 0.75, 0.1878], ["In", 0.25, 0.5, 0.1878], ["In", 0.5, 0.25, 0.1878], ["In", 0.75, 0.0, 0.1878], ["In", 0.5, 0.75, 0.1878], ["In", 0.75, 0.5, 0.1878], ["Sb", 0.125, 0.125, 0.1409], ["Sb", 0.375, 0.375, 0.1409], ["Sb", 0.125, 0.625, 0.1409], ["Sb", 0.375, 0.875, 0.1409], ["Sb", 0.625, 0.125, 0.1409], ["Sb", 0.875, 0.375, 0.1409], ["Sb", 0.625, 0.625, 0.1409], ["Sb", 0.875, 0.875, 0.1409], ["In", 0.0075, 0.9964, 0.0908], ["In", 0.2519, 0.2477, 0.0892], ["In", 0.0046, 0.4983, 0.0937], ["In", 0.2449, 0.7541, 0.0939], ["In", 0.4992, 0.0019, 0.094], ["In", 0.7554, 0.2428, 0.0948], ["In", 0.5007, 0.4952, 0.096], ["In", 0.7574, 0.7463, 0.0944], ["Sb", 0.1282, 0.3888, 0.0419], ["Sb", 0.3766, 0.1071, 0.0402], ["Sb", 0.1344, 0.873, 0.0401], ["Sb", 0.3705, 0.6193, 0.0532], ["Sb", 0.6213, 0.3641, 0.0513], ["Sb", 0.8769, 0.1223, 0.0461], ["Sb", 0.6428, 0.8857, 0.0513], ["Sb", 0.8952, 0.6384, 0.0464], ["In", 0.9686, 0.2831, 0.0042], ["In", 0.3023, 0.9334, 0.9891], ["In", 0.0051, 0.7593, 0.987], ["In", 0.2349, 0.5485, 0.9957], ["In", 0.5398, 0.2101, 0.002], ["In", 0.7628, 0.9917, 0.995], ["In", 0.511, 0.7485, 0.019], ["In", 0.7648, 0.4928, 0.0177], ["O", 0.7529, 0.3523, 0.6789], ["O", 0.3601, 0.9962, 0.6234], ["Ti", 0.8623, 0.3863, 0.7889], ["O", 0.5795, 0.2932, 0.559], ["O", 0.6903, 0.6872, 0.9073], ["O", 0.2065, 0.9559, 0.8708], ["O", 0.6438, 0.8972, 0.8523], ["O", 0.3962, 0.268, 0.5161], ["O", 0.2894, 0.4466, 0.9551], ["O", 0.9257, 0.2343, 0.8631], ["O", 0.2391, 0.0725, 0.485], ["O", 0.9197, 0.6409, 0.8609], ["O", 0.5566, 0.6725, 0.9683], ["Ti", 0.5253, 0.2991, 0.7713], ["O", 0.8626, 0.4554, 0.9071], ["O", 0.6451, 0.4614, 0.8979], ["O", 0.0367, 0.8583, 0.7517], ["O", 0.0553, 0.659, 0.7447], ["Ti", 0.847, 0.0854, 0.6575], ["Ti", 0.526, 0.9676, 0.8325], ["O", 0.5309, 0.1028, 0.8269], ["O", 0.7147, 0.5167, 0.9622], ["O", 0.2696, 0.0491, 0.7619], ["Ta", 0.9195, 0.5004, 0.8615], ["Ti", 0.1084, 0.155, 0.5466], ["O", 0.744, 0.5396, 0.5499], ["O", 0.266, 0.5706, 0.8902], ["O", 0.8142, 0.0021, 0.5142], ["O", 0.2409, 0.2637, 0.6014], ["O", 0.0394, 0.3526, 0.6289], ["O", 0.164, 0.5785, 0.8113], ["O", 0.1971, 0.2622, 0.526], ["Ti", 0.9364, 0.1698, 0.9138], ["Ta", 0.1696, 0.133, 0.7876], ["O", 0.1261, 0.5122, 0.6413], ["O", 0.642, 0.0885, 0.7196], ["O", 0.7614, 0.1094, 0.8428], ["O", 0.2522, 0.0838, 0.5645], ["Ta", 0.4549, 0.7348, 0.9322], ["O", 0.0677, 0.0354, 0.5756], ["O", 0.5543, 0.8698, 0.625], ["O", 0.838, 0.1134, 0.708], ["Ti", 0.1749, 0.6411, 0.6342], ["Ti", 0.0681, 0.9878, 0.8677], ["O", 0.3667, 0.8945, 0.4891], ["Ti", 0.1843, 0.5077, 0.8562], ["O", 0.4278, 0.9696, 0.8707], ["O", 0.0552, 0.4713, 0.8728], ["Ti", 0.119, 0.771, 0.7166], ["O", 0.8034, 0.4501, 0.7488], ["O", 0.844, 0.376, 0.9845], ["Ta", 0.3186, 0.1375, 0.6215], ["O", 0.9224, 0.4982, 0.6768], ["Ti", 0.5844, 0.7223, 0.6244], ["Ti", 0.9755, 0.7626, 0.6286], ["Ti", 0.777, 0.9485, 0.835], ["O", 0.6661, 0.118, 0.9776], ["O", 0.1418, 0.4594, 0.7397], ["O", 0.8798, 0.8125, 0.5921], ["Ti", 0.6829, 0.8253, 0.9025], ["O", 0.1435, 0.9085, 0.6912], ["O", 0.8937, 0.4314, 0.5968], ["Ti", 0.9899, 0.7579, 0.8831], ["Ti", 0.6253, 0.6167, 0.5476], ["O", 0.415, 0.3883, 0.8881], ["O", 0.8413, 0.8685, 0.8008], ["O", 0.7169, 0.9392, 0.5714], ["O", 0.0105, 0.9036, 0.9038], ["O", 0.9671, 0.0075, 0.6537], ["O", 0.4246, 0.301, 0.8089], ["O", 0.1413, 0.664, 0.9694], ["Ti", 0.7453, 0.0166, 0.7459], ["O", 0.392, 0.1777, 0.6644], ["Ta", 0.2989, 0.0023, 0.5231], ["O", 0.5899, 0.2285, 0.6495], ["O", 0.8466, 0.2424, 0.7857], ["O", 0.8713, 0.0502, 0.931], ["O", 0.9781, 0.6298, 0.613], ["O", 0.3648, 0.4074, 0.7322], ["Ti", 0.6753, 0.034, 0.5271], ["O", 0.2022, 0.243, 0.7492], ["O", 0.6946, 0.7353, 0.6563], ["O", 0.4598, 0.941, 0.788], ["O", 0.2436, 0.3893, 0.8448], ["O", 0.5448, 0.8352, 0.9139], ["Ti", 0.8587, 0.4005, 0.7052], ["O", 0.4602, 0.1636, 0.7496], ["O", 0.2396, 0.1893, 0.8262], ["Ti", 0.0784, 0.5515, 0.7727], ["O", 0.0223, 0.8372, 0.8359], ["O", 0.0063, 0.235, 0.5673], ["O", 0.6305, 0.3839, 0.6161], ["O", 0.2996, 0.6684, 0.5148], ["O", 0.6088, 0.937, 0.5053], ["Ti", 0.3441, 0.2918, 0.8493], ["O", 0.4166, 0.8247, 0.9791], ["O", 0.8111, 0.429, 0.8327], ["Ti", 0.4893, 0.1859, 0.5409], ["Ta", 0.8157, 0.4181, 0.545], ["O", 0.9336, 0.7524, 0.9323], ["Ti", 0.7723, 0.3848, 0.9392], ["Ti", 0.9273, 0.2842, 0.6032], ["O", 0.9114, 0.2021, 0.6433], ["O", 0.6123, 0.2668, 0.8801], ["O", 0.635, 0.2604, 0.7976], ["O", 0.9731, 0.8928, 0.5279], ["Ta", 0.0926, 0.0304, 0.6776], ["Ti", 0.8828, 0.9092, 0.9317], ["Ti", 0.9813, 0.4996, 0.6311], ["O", 0.2014, 0.8901, 0.5329], ["Ti", 0.371, 0.5044, 0.9221], ["O", 0.9253, 0.0151, 0.8417], ["O", 0.9973, 0.2363, 0.9498], ["O", 0.609, 0.6448, 0.4931], ["O", 0.7506, 0.8934, 0.7227], ["O", 0.889, 0.0455, 0.7704], ["Ta", 0.2187, 0.569, 0.537], ["O", 0.7937, 0.2424, 0.9223], ["O", 0.7897, 0.2844, 0.579], ["O", 0.2268, 0.3489, 0.6719], ["Ti", 0.9422, 0.1703, 0.7447], ["O", 0.5364, 0.4907, 0.5297], ["Ti", 0.4772, 0.496, 0.7275], ["O", 0.5578, 0.2881, 0.7143], ["O", 0.092, 0.7211, 0.6658], ["O", 0.8158, 0.8673, 0.8798], ["Ti", 0.6545, 0.0048, 0.6153], ["O", 0.7905, 0.7728, 0.5139], ["Ti", 0.4052, 0.0352, 0.7548], ["O", 0.4833, 0.6871, 0.6546], ["Ta", 0.5287, 0.1474, 0.6943], ["Ti", 0.452, 0.9366, 0.6548], ["Ta", 0.9796, 0.9173, 0.7938], ["O", 0.1968, 0.6464, 0.5828], ["O", 0.7628, 0.954, 0.648], ["O", 0.5609, 0.5711, 0.5943], ["O", 0.3557, 0.0147, 0.9369], ["O", 0.3817, 0.1821, 0.8806], ["O", 0.5455, 0.4377, 0.7667], ["O", 0.9437, 0.3055, 0.7257], ["O", 0.4334, 0.6252, 0.7288], ["O", 0.6409, 0.3189, 0.952], ["O", 0.6109, 0.102, 0.5733], ["O", 0.6187, 0.1472, 0.5004], ["O", 0.0535, 0.1022, 0.8926], ["O", 0.7522, 0.348, 0.5065], ["O", 0.0979, 0.0117, 0.808], ["O", 0.1059, 0.5776, 0.5067], ["O", 0.2919, 0.6301, 0.6579], ["Ti", 0.3734, 0.7039, 0.6908], ["Ta", 0.8314, 0.8708, 0.5468], ["Ti", 0.6199, 0.5787, 0.9297], ["O", 0.0804, 0.8309, 0.6044], ["Ti", 0.7747, 0.8346, 0.6761], ["O", 0.4233, 0.1779, 0.5858], ["O", 0.9747, 0.4738, 0.7993], ["Ti", 0.2191, 0.7152, 0.9277], ["O", 0.2458, 0.739, 0.7215], ["O", 0.9042, 0.7944, 0.6722], ["Ti", 0.5467, 0.3723, 0.9124], ["O", 0.1136, 0.7095, 0.8918], ["O", 0.4979, 0.1994, 0.9433], ["O", 0.4368, 0.0576, 0.5218], ["O", 0.5478, 0.4755, 0.6838], ["O", 0.3432, 0.7794, 0.8967], ["O", 0.4884, 0.6194, 0.9022], ["O", 0.7347, 0.8915, 0.9452], ["O", 0.0578, 0.1056, 0.722], ["Ti", 0.8971, 0.1541, 0.8253], ["Ti", 0.6385, 0.1804, 0.8408], ["O", 0.4017, 0.3978, 0.5847], ["O", 0.1872, 0.1027, 0.6484], ["O", 0.9071, 0.8994, 0.9835], ["O", 0.4999, 0.4705, 0.9467], ["O", 0.3882, 0.8398, 0.6813], ["O", 0.048, 0.1183, 0.5046], ["O", 0.1981, 0.4418, 0.5755], ["O", 0.7387, 0.123, 0.6229], ["O", 0.4446, 0.0142, 0.7052], ["Ta", 0.2335, 0.362, 0.724], ["Ti", 0.6597, 0.2414, 0.5989], ["Ti", 0.4528, 0.0983, 0.9091], ["Ti", 0.0844, 0.9088, 0.562], ["Ti", 0.2982, 0.349, 0.5505], ["Ti", 0.6181, 0.3611, 0.6699], ["O", 0.5582, 0.044, 0.6513], ["O", 0.2999, 0.4551, 0.5161], ["O", 0.5989, 0.0817, 0.8991], ["O", 0.0259, 0.1853, 0.79], ["O", 0.932, 0.4468, 0.5189], ["Ti", 0.1739, 0.3746, 0.6227], ["O", 0.6322, 0.735, 0.5714], ["Ti", 0.5294, 0.436, 0.5783], ["O", 0.6867, 0.9932, 0.7906], ["Ti", 0.3099, 0.9189, 0.8986], ["Ti", 0.6616, 0.1815, 0.9299], ["O", 0.3363, 0.6437, 0.9518], ["O", 0.2217, 0.8524, 0.942]]}, "structure_after_r2scan": {"lattice_angstrom": [[13.113, 0.0, 0.0], [0.0, 13.113, 0.0], [0.0, 0.0, 34.911]], "sites_fractional": [["In", 0.98, 0.0115, 0.4736], ["In", 0.2694, 0.2326, 0.4744], ["In", 0.0057, 0.492, 0.4672], ["In", 0.2708, 0.7746, 0.4724], ["In", 0.4856, 0.9781, 0.4698], ["In", 0.7065, 0.2461, 0.4676], ["In", 0.5038, 0.5304, 0.4723], ["In", 0.7216, 0.733, 0.4642], ["Sb", 0.1319, 0.3576, 0.4262], ["Sb", 0.385, 0.1216, 0.4206], ["Sb", 0.1169, 0.8807, 0.4286], ["Sb", 0.3673, 0.6309, 0.4222], ["Sb", 0.6064, 0.3873, 0.4219], ["Sb", 0.8584, 0.1325, 0.4247], ["Sb", 0.6183, 0.8726, 0.4184], ["Sb", 0.8746, 0.621, 0.4243], ["In", 0.9974, 0.2474, 0.377], ["In", 0.2462, 0.9979, 0.3778], ["In", 0.0017, 0.7516, 0.3778], ["In", 0.245, 0.4938, 0.3774], ["In", 0.4998, 0.2516, 0.374], ["In", 0.7496, 1.0, 0.3754], ["In", 0.4959, 0.7444, 0.3736], ["In", 0.7493, 0.4984, 0.3762], ["Sb", 0.125, 0.125, 0.3287], ["Sb", 0.375, 0.375, 0.3287], ["Sb", 0.125, 0.625, 0.3287], ["Sb", 0.375, 0.875, 0.3287], ["Sb", 0.625, 0.125, 0.3287], ["Sb", 0.875, 0.375, 0.3287], ["Sb", 0.625, 0.625, 0.3287], ["Sb", 0.875, 0.875, 0.3287], ["In", 0.0, 0.0, 0.2817], ["In", 0.25, 0.25, 0.2817], ["In", 0.0, 0.5, 0.2817], ["In", 0.25, 0.75, 0.2817], ["In", 0.5, 0.0, 0.2817], ["In", 0.75, 0.25, 0.2817], ["In", 0.5, 0.5, 0.2817], ["In", 0.75, 0.75, 0.2817], ["Sb", 0.125, 0.375, 0.2348], ["Sb", 0.375, 0.125, 0.2348], ["Sb", 0.125, 0.875, 0.2348], ["Sb", 0.375, 0.625, 0.2348], ["Sb", 0.625, 0.375, 0.2348], ["Sb", 0.875, 0.125, 0.2348], ["Sb", 0.625, 0.875, 0.2348], ["Sb", 0.875, 0.625, 0.2348], ["In", 0.0, 0.25, 0.1878], ["In", 0.25, 0.0, 0.1878], ["In", 0.0, 0.75, 0.1878], ["In", 0.25, 0.5, 0.1878], ["In", 0.5, 0.25, 0.1878], ["In", 0.75, 0.0, 0.1878], ["In", 0.5, 0.75, 0.1878], ["In", 0.75, 0.5, 0.1878], ["Sb", 0.125, 0.125, 0.1409], ["Sb", 0.375, 0.375, 0.1409], ["Sb", 0.125, 0.625, 0.1409], ["Sb", 0.375, 0.875, 0.1409], ["Sb", 0.625, 0.125, 0.1409], ["Sb", 0.875, 0.375, 0.1409], ["Sb", 0.625, 0.625, 0.1409], ["Sb", 0.875, 0.875, 0.1409], ["In", 0.0065, 0.9978, 0.0909], ["In", 0.2489, 0.2514, 0.0895], ["In", 0.0029, 0.5004, 0.0931], ["In", 0.2427, 0.7566, 0.0941], ["In", 0.4983, 0.0024, 0.0939], ["In", 0.7518, 0.247, 0.0945], ["In", 0.4995, 0.4957, 0.0959], ["In", 0.755, 0.7496, 0.0942], ["Sb", 0.13, 0.394, 0.0409], ["Sb", 0.3723, 0.1092, 0.0408], ["Sb", 0.1312, 0.8748, 0.04], ["Sb", 0.3689, 0.6214, 0.0531], ["Sb", 0.6192, 0.3683, 0.049], ["Sb", 0.8766, 0.126, 0.0463], ["Sb", 0.6427, 0.8897, 0.0499], ["Sb", 0.8914, 0.6409, 0.0451], ["In", 0.9697, 0.2864, 0.0051], ["In", 0.2996, 0.941, 0.9894], ["In", 0.0008, 0.7619, 0.9869], ["In", 0.2335, 0.5567, 0.9948], ["In", 0.5346, 0.2105, 0.003], ["In", 0.763, 0.0008, 0.9943], ["In", 0.508, 0.7519, 0.0193], ["In", 0.7579, 0.5004, 0.0146], ["O", 0.7548, 0.3617, 0.6788], ["O", 0.3589, 0.0046, 0.6262], ["Ti", 0.8627, 0.3963, 0.7886], ["O", 0.5801, 0.2949, 0.5593], ["O", 0.6868, 0.7026, 0.9056], ["O", 0.2038, 0.9636, 0.8699], ["O", 0.6398, 0.9116, 0.8513], ["O", 0.3989, 0.2704, 0.5155], ["O", 0.2929, 0.457, 0.9546], ["O", 0.925, 0.2449, 0.8632], ["O", 0.2271, 0.0739, 0.4901], ["O", 0.9198, 0.6484, 0.8607], ["O", 0.5562, 0.6815, 0.9675], ["Ti", 0.5168, 0.3184, 0.7682], ["O", 0.8631, 0.4594, 0.906], ["O", 0.6341, 0.4835, 0.8902], ["O", 0.0281, 0.8645, 0.7499], ["O", 0.053, 0.6644, 0.746], ["Ti", 0.8429, 0.0937, 0.6562], ["Ti", 0.5223, 0.982, 0.8329], ["O", 0.532, 0.1174, 0.8283], ["O", 0.7163, 0.5221, 0.9577], ["O", 0.2657, 0.0571, 0.7593], ["Ta", 0.921, 0.5085, 0.8611], ["Ti", 0.1076, 0.1532, 0.5473], ["O", 0.7504, 0.549, 0.5473], ["O", 0.266, 0.5807, 0.8902], ["O", 0.8063, 0.0053, 0.5103], ["O", 0.2429, 0.2793, 0.6045], ["O", 0.0417, 0.3681, 0.6296], ["O", 0.1616, 0.5943, 0.8136], ["O", 0.2002, 0.2615, 0.5288], ["Ti", 0.9351, 0.176, 0.914], ["Ta", 0.167, 0.1415, 0.7851], ["O", 0.1208, 0.5394, 0.6333], ["O", 0.6377, 0.1016, 0.7193], ["O", 0.7603, 0.1235, 0.8423], ["O", 0.248, 0.0869, 0.568], ["Ta", 0.4554, 0.7476, 0.9324], ["O", 0.0634, 0.0282, 0.5751], ["O", 0.5578, 0.8872, 0.6231], ["O", 0.8334, 0.1215, 0.7069], ["Ti", 0.1578, 0.6795, 0.6221], ["Ti", 0.0663, 0.9964, 0.8658], ["O", 0.3599, 0.895, 0.4922], ["Ti", 0.1832, 0.518, 0.8571], ["O", 0.4231, 0.9835, 0.8703], ["O", 0.0559, 0.4817, 0.875], ["Ti", 0.1086, 0.7744, 0.7143], ["O", 0.8103, 0.4625, 0.748], ["O", 0.845, 0.38, 0.9854], ["Ta", 0.314, 0.1472, 0.6215], ["O", 0.9277, 0.5079, 0.6768], ["Ti", 0.5808, 0.7098, 0.6205], ["Ti", 0.9661, 0.7756, 0.6301], ["Ti", 0.7735, 0.9628, 0.8342], ["O", 0.6664, 0.1304, 0.9781], ["O", 0.1559, 0.4711, 0.7448], ["O", 0.9145, 0.8522, 0.587], ["Ti", 0.679, 0.8404, 0.9017], ["O", 0.135, 0.9128, 0.6888], ["O", 0.8967, 0.4414, 0.5956], ["Ti", 0.9917, 0.7674, 0.8819], ["Ti", 0.6272, 0.6195, 0.5453], ["O", 0.4141, 0.4017, 0.8861], ["O", 0.8364, 0.8803, 0.8004], ["O", 0.7247, 0.9446, 0.5715], ["O", 0.0079, 0.912, 0.902], ["O", 0.9631, 0.0148, 0.652], ["O", 0.4234, 0.3159, 0.8086], ["O", 0.1399, 0.6721, 0.9683], ["Ti", 0.74, 0.027, 0.7443], ["O", 0.3885, 0.1894, 0.6644], ["Ta", 0.2899, 0.0, 0.5264], ["O", 0.5891, 0.2386, 0.648], ["O", 0.8452, 0.253, 0.7853], ["O", 0.8746, 0.0568, 0.9328], ["O", 0.9514, 0.6476, 0.6124], ["O", 0.3733, 0.3996, 0.7318], ["Ti", 0.671, 0.0359, 0.5276], ["O", 0.1964, 0.2498, 0.7458], ["O", 0.6835, 0.738, 0.6552], ["O", 0.4571, 0.9587, 0.7879], ["O", 0.2404, 0.3992, 0.8444], ["O", 0.5411, 0.8509, 0.9139], ["Ti", 0.8621, 0.4102, 0.7043], ["O", 0.4555, 0.1797, 0.7484], ["O", 0.2388, 0.199, 0.823], ["Ti", 0.0807, 0.5602, 0.7749], ["O", 0.0185, 0.8466, 0.8342], ["O", 0.0144, 0.2366, 0.5712], ["O", 0.6422, 0.3886, 0.6143], ["O", 0.3095, 0.6651, 0.5132], ["O", 0.5995, 0.9384, 0.5093], ["Ti", 0.3424, 0.3032, 0.8489], ["O", 0.4153, 0.8327, 0.9797], ["O", 0.8098, 0.4406, 0.8318], ["Ti", 0.4874, 0.1857, 0.5405], ["Ta", 0.819, 0.4243, 0.5442], ["O", 0.9335, 0.7614, 0.9308], ["Ti", 0.7797, 0.3854, 0.9393], ["Ti", 0.9325, 0.2938, 0.6044], ["O", 0.9105, 0.2121, 0.6442], ["O", 0.6111, 0.2737, 0.8775], ["O", 0.6302, 0.2779, 0.7928], ["O", 0.9756, 0.9015, 0.5196], ["Ta", 0.0878, 0.0371, 0.6765], ["Ti", 0.8816, 0.9146, 0.9316], ["Ti", 0.979, 0.5168, 0.6297], ["O", 0.1908, 0.8923, 0.5375], ["Ti", 0.3737, 0.5161, 0.9215], ["O", 0.9222, 0.0258, 0.84], ["O", 0.9963, 0.2435, 0.9497], ["O", 0.6111, 0.6443, 0.4911], ["O", 0.735, 0.9004, 0.7233], ["O", 0.8857, 0.0534, 0.7686], ["Ta", 0.2205, 0.5667, 0.531], ["O", 0.7943, 0.2453, 0.9224], ["O", 0.7967, 0.2905, 0.5784], ["O", 0.2249, 0.3819, 0.6719], ["Ti", 0.9393, 0.1772, 0.7434], ["O", 0.5371, 0.4986, 0.5301], ["Ti", 0.473, 0.5021, 0.7216], ["O", 0.5568, 0.3013, 0.7121], ["O", 0.069, 0.7231, 0.6669], ["O", 0.8107, 0.8837, 0.8794], ["Ti", 0.6476, 0.0031, 0.6141], ["O", 0.79, 0.775, 0.5161], ["Ti", 0.4028, 0.0503, 0.754], ["O", 0.4691, 0.6957, 0.6461], ["Ta", 0.5252, 0.1603, 0.693], ["Ti", 0.4559, 0.947, 0.6551], ["Ta", 0.9749, 0.9265, 0.7921], ["O", 0.1718, 0.6505, 0.5716], ["O", 0.7552, 0.9611, 0.6487], ["O", 0.5763, 0.5713, 0.5951], ["O", 0.3539, 0.0242, 0.937], ["O", 0.3791, 0.1958, 0.8808], ["O", 0.5436, 0.4567, 0.7625], ["O", 0.9437, 0.3117, 0.724], ["O", 0.4137, 0.6237, 0.719], ["O", 0.6433, 0.3329, 0.9467], ["O", 0.6078, 0.1025, 0.5734], ["O", 0.614, 0.1492, 0.5009], ["O", 0.0517, 0.1104, 0.891], ["O", 0.7492, 0.3535, 0.5074], ["O", 0.095, 0.02, 0.8063], ["O", 0.1175, 0.5731, 0.4962], ["O", 0.2774, 0.6897, 0.6423], ["Ti", 0.3608, 0.7196, 0.6845], ["Ta", 0.836, 0.8855, 0.5419], ["Ti", 0.6198, 0.5901, 0.9269], ["O", 0.0947, 0.8152, 0.607], ["Ti", 0.7563, 0.8418, 0.6766], ["O", 0.4179, 0.1853, 0.5853], ["O", 0.9784, 0.4783, 0.8011], ["Ti", 0.2194, 0.7253, 0.9273], ["O", 0.2375, 0.7436, 0.716], ["O", 0.8863, 0.807, 0.6715], ["Ti", 0.5496, 0.3882, 0.9072], ["O", 0.1153, 0.7205, 0.8906], ["O", 0.4975, 0.2077, 0.9443], ["O", 0.4278, 0.06, 0.5236], ["O", 0.5462, 0.4848, 0.6782], ["O", 0.3419, 0.7912, 0.897], ["O", 0.4846, 0.6325, 0.9016], ["O", 0.7332, 0.901, 0.9452], ["O", 0.0542, 0.1098, 0.7218], ["Ti", 0.8976, 0.1657, 0.8251], ["Ti", 0.6402, 0.1987, 0.8356], ["O", 0.4084, 0.4031, 0.5851], ["O", 0.1826, 0.1111, 0.6481], ["O", 0.905, 0.9027, 0.9833], ["O", 0.5037, 0.4807, 0.9443], ["O", 0.4053, 0.8473, 0.6863], ["O", 0.0378, 0.1281, 0.5063], ["O", 0.2056, 0.4511, 0.5733], ["O", 0.7384, 0.1301, 0.6217], ["O", 0.4433, 0.027, 0.705], ["Ta", 0.2364, 0.3709, 0.724], ["Ti", 0.6658, 0.2457, 0.5986], ["Ti", 0.4498, 0.1089, 0.9096], ["Ti", 0.0681, 0.9003, 0.5634], ["Ti", 0.3019, 0.3491, 0.5516], ["Ti", 0.6206, 0.3701, 0.6681], ["O", 0.5562, 0.0561, 0.6513], ["O", 0.3051, 0.4493, 0.5143], ["O", 0.5933, 0.0859, 0.9026], ["O", 0.0234, 0.1946, 0.7888], ["O", 0.9361, 0.4456, 0.5174], ["Ti", 0.1741, 0.3967, 0.622], ["O", 0.6154, 0.74, 0.5684], ["Ti", 0.5358, 0.4348, 0.5773], ["O", 0.685, 0.0106, 0.7902], ["Ti", 0.3073, 0.9294, 0.8986], ["Ti", 0.6564, 0.1894, 0.9297], ["O", 0.3354, 0.6547, 0.9517], ["O", 0.2193, 0.8628, 0.9421]]}, "definitions": "The barrier for holes is the channel's valence edge less the insulator's, and that for electrons is the insulator's conduction edge less the channel's. By our own rule, the glass's valence edge passes over one filled level for every 20 anions, which in oxides usually puts it 0.2 to 0.7 eV under the highest, and with nitrogen can put it further. Its conduction edge passes over up to as many empty levels that are spread over fewer than ten atoms.", "notes_on_the_results": {"caveats": ["The channel has next to no gap in this calculation, and any that the real one has would lower the barrier for electrons."]}, "run_times": ["r²SCAN and HSE06 on the channel's crystal in our DFT code (8 atoms): 59 s on 16 vCPUs (AMD EPYC).", "melt, quench and vibrations of the glass with PET-MAD, 6 runs (93 atoms): 1,829 to 2,070 s each on 4 vCPUs (AMD EPYC).", "r²SCAN relaxation of the glass in our DFT code, 6 runs (93 atoms): 192 to 493 s each on 16 vCPUs (AMD EPYC, Intel Xeon).", "levels of the glass in our DFT code, once with HSE06 and twice with dielectric-dependent PBE0, 6 runs (93 atoms): 245 to 669 s each on 16 vCPUs (AMD EPYC, Intel Xeon).", "melt and quench of the insulator on the channel with PET-MAD, 10 runs (286 atoms): 699 to 1,769 s each on 16 vCPUs (AMD EPYC, Intel Xeon).", "r²SCAN relaxation of the stack in our DFT code, 10 runs (286 atoms): 529 to 2,100 s each on 16 vCPUs (AMD EPYC, Intel Xeon)."]}